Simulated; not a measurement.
{"formula": "Li2Ga7", "space_group": "Cm", "property": "relaxed structure and formation energy", "method": {"name": "r²SCAN", "program": "dft", "known_error": "On alloys and other crystals with few anions or none in our tests, it missed measured formation enthalpies by 0.05 eV per atom and volumes by 1.5% on average. Its competing phases and elements may have used any of our builds. Put on one zero, their energies agreed within 0.13 meV per atom in nine of ten, but about one magnetic run in fifty ended in another state."}, "notes": ["The hull is built from a list of measured and predicted phases of these elements, in the same method. Most of those were relaxed by a learned potential and then loosely by DFT, which in a few left the potential's cell as it was.", "A label such as Li1 counts that element's sites, in the structure's order.", "The formation energy is relative to bcc Li and α-Ga.", "Our list of phases has no other structure of this formula, so none was compared."], "caution": "Some of these results are doubtful; see the notes after them.", "values": {"formation_energy_eV_per_atom": -0.234, "energy_above_hull_meV_per_atom": 0, "cohesive_energy_eV_per_atom": 2.79, "band_gap_eV": 0.21, "gap_is_direct": false, "least_direct_gap_eV": 0.68, "density_g_per_cm3": 4.9, "volume_Å3_per_atom": 18.89, "magnetic_order": "none", "dimensions_of_bonding": 3, "is_polar": true, "nearest_neighbours_Å": {"Ga–Ga": 2.44, "Li–Ga": 2.58}, "neighbours": {"Li1": "9 Ga at 2.58 to 3.10 Å and 1 Li at 3.43 Å", "Li2": "9 Ga at 2.84 to 2.99 Å and 1 Li at 3.43 Å [1 more Ga at 3.41 Å]", "Li3": "10 Ga (9 at 2.79 to 2.98 and 1 at 3.39 Å) and 1 Li at 3.35 Å", "Ga1": "4 Ga (2 at 2.52, 1 at 2.53 and 1 at 2.66 Å) and 4 Li (1 at 2.99, 1 at 3.10 and 2 at 3.39 Å)", "Ga2": "4 Ga (1 at 2.50, 2 at 2.55 and 1 at 2.66 Å) and 3 Li (1 at 2.58 and 2 at 2.87 Å)", "Ga3 and Ga4": "6 Ga at 2.44 to 2.68 Å and 2 Li at 2.81 to 2.97 Å", "Ga5": "6 Ga (1 at 2.44, 3 at 2.60 and 2 at 2.63 Å) and 2 Li at 2.91 Å", "Ga6, Ga8 and Ga10": "6 Ga at 2.49 to 2.76 Å and 3 Li at 2.79 to 2.98 Å", "Ga7": "6 Ga at 2.52 to 2.76 Å and 2 Li at 2.82 and 2.84 Å", "Ga9": "6 Ga at 2.49 to 2.71 Å and 3 Li (1 at 2.74, 1 at 2.89 and 1 at 2.90 Å)"}, "lowest_mixture_of_other_formulas": [{"formula": "Li3Ga14", "space_group": "R3m", "share_of_atoms": 0.819, "formation_energy_eV_per_atom": -0.174, "structure_is_from": "the Materials Project"}, {"formula": "Li3Ga4", "space_group": "R3m", "share_of_atoms": 0.181, "formation_energy_eV_per_atom": -0.35, "structure_is_from": "our own calculations"}], "energy_above_that_mixture_meV_per_atom": -28}, "structure": {"cell": {"a": 12.177, "b": 8.37, "c": 7.361, "beta": 114.98}, "sites": [["Li", "2a", 0, 0, 0], ["Li", "2a", 0.2366, 0, 0.8625], ["Li", "4b", 0.3096, 0.3, 0.486], ["Ga", "2a", 0.0403, 0, 0.4451], ["Ga", "2a", 0.2089, 0, 0.3044], ["Ga", "2a", 0.4239, 0, 0.5625], ["Ga", "2a", 0.6096, 0, 0.2023], ["Ga", "2a", 0.6333, 0, 0.548], ["Ga", "2a", 0.8239, 0, 0.1822], ["Ga", "4b", 0.0632, 0.2408, 0.6643], ["Ga", "4b", 0.176, 0.2433, 0.0782], ["Ga", "4b", 0.2846, 0.3379, 0.8588], ["Ga", "4b", 0.4541, 0.1582, 0.889]], "relaxed_in": "r²SCAN", "before_relaxation": {"source": "a calculated one from the Materials Project", "space_group": "Cm", "cell": {"a": 12.141, "b": 8.375, "c": 7.362, "beta": 115.28}, "sites": [["Li", "2a", 0, 0, 0], ["Li", "2a", 0.2347, 0, 0.9403], ["Li", "4b", 0.299, 0.2963, 0.5711], ["Ga", "2a", 0.0362, 0, 0.5341], ["Ga", "2a", 0.1966, 0, 0.3832], ["Ga", "2a", 0.4151, 0, 0.643], ["Ga", "2a", 0.6049, 0, 0.2886], ["Ga", "2a", 0.6275, 0, 0.6345], ["Ga", "2a", 0.8214, 0, 0.2734], ["Ga", "4b", 0.0586, 0.2428, 0.7497], ["Ga", "4b", 0.1724, 0.2443, 0.1653], ["Ga", "4b", 0.2832, 0.3402, 0.9503], ["Ga", "4b", 0.4495, 0.1574, 0.9733]]}}, "notes_on_the_results": {"notes": ["DFT reaches this structure both by itself and after a learned potential has taken the relaxation's first steps. No distortion of lower symmetry was looked for, except any that an order of spins or orbitals brings, so the crystal may be unstable against one.", "With a gap as narrow as this crystal's, r²SCAN can put the wrong valley lowest, as it does in Ge.", "The crystal's relaxation moved far from the starting structure.", "No moments survive from a start with parallel spins.", "The band gap is indirect, from Γ to the zone-boundary point k = (0.5, 0.5, 0). The least direct gap lies at a point near k = (0.29, 0, −0.14). Here k is in the reciprocal axes of the conventional cell.", "In r²SCAN, a gap as narrow as this crystal's is often half the real one, or less."]}, "run_times": {"relaxation_and_ground_state": ["The learned potential PET-MAD, first guess at the structure, which DFT may not use (18 atoms): 17 s on 4 vCPUs (AMD EPYC).", "r²SCAN single point, 3 runs (18 atoms): from 30 s to 40 s (both of those: 24 k-points, spin-polarised) on 4 vCPUs (Intel Xeon), summing to 1.7 min.", "r²SCAN single point, 2 runs (18 atoms, 36 k-points, light settings): 9 s (spin-polarised) and 13 s on 16 vCPUs (Intel Xeon).", "r²SCAN relaxation (18 atoms, 60 k-points, 5 steps): 17 s on 16 vCPUs (Intel Xeon).", "r²SCAN relaxation (18 atoms, 24 k-points, 7 steps): 30 s on 4 vCPUs (Intel Xeon 6975P-C).", "r²SCAN single point with band energies (18 atoms, 75 k-points, bands at 115 k-points): 3 s on one H100 GPU.", "r²SCAN single point with band energies, 3 runs (18 atoms, 75 k-points): from 38 s (bands at 10 k-points) to 61 s (bands at 22 k-points) on 4 vCPUs (Intel Xeon), summing to 2.4 min.", "Together these used 30 vCPU-minutes and 3 s of an H100."]}}